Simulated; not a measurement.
{"formula": "RbCdTiCl6", "space_group": "Cc", "property": "effective masses", "method": {"name": "r²SCAN+U+rVV10 without spin–orbit coupling or phonons, as the bare bands' conductivity masses, averaged over each edge's carriers at 300 K", "program": "The DFT code and BoltzTraP2 26.3.1"}, "notes": ["A carrier's mass is the harmonic mean over directions.", "The distance to the next band is the least at one k-point, among the states within 0.1 eV of the edge.", "A density-of-states mass is that of one band with both spins which would hold as many carriers.", "The moments are held in their order, which a real crystal may have lost at 300 K. Another order, even of nearly the same energy, can halve or double a heavy mass.", "Values are capped at 50 mₑ. A heavier mass is only rough, and the interpolation's noise can make it far too light.", "These masses can depend strongly on the U, and with the same U two codes differed by a quarter in one of our tests. Real carriers in such a crystal may hop as small polarons, which are left out.", "Coordinates of k are in the reciprocal axes of the conventional cell.", "The remaining notes are on the crystal's structure and ground state.", "In our tests on five chlorides and bromides, the gap in r²SCAN with a U was up to 1.5 eV too narrow.", "r²SCAN+U+rVV10 can choose the wrong magnetic order, or give one to a crystal that really has none.", "A U can give moments to a compound with one d electron that really has none, as it does the metal SrVO₃, and VO₂, whose ions really pair.", "With a U, an order of the d orbitals can distort a crystal far more than it really does."], "caution": "Some of these results are doubtful; see the notes after them.", "structure": {"cell": {"a": 6.592, "b": 11.523, "c": 14.053, "beta": 90.46}, "sites": [["Rb", "4a", 0, 0.0007, 0], ["Cd", "4a", 0.005, 0.337, 0.7498], ["Ti", "4a", 0.0004, 0.3333, 0.2501], ["Cl", "4a", 0.1237, 0.4889, 0.1458], ["Cl", "4a", 0.1706, 0.1899, 0.1497], ["Cl", "4a", 0.2012, 0.1813, 0.6488], ["Cl", "4a", 0.3022, 0.3184, 0.3501], ["Cl", "4a", 0.3282, 0.3072, 0.8543], ["Cl", "4a", 0.3723, 0.012, 0.8511]], "relaxed_in": "r²SCAN+U+rVV10 (U = 1.4 eV on Ti)", "starting_structure": "a calculated one from the Alexandria database"}, "values": {"electron_mass_mₑ": 18, "electron_masses_by_direction_mₑ": {"along b": 8.8, "along a": 20, "along c": "over 50"}, "electron_density_of_states_mass_mₑ": 12, "effective_density_of_conduction_states_at_300_K_per_cm3": 9.8e+20, "conduction_bottom_at": "zone-boundary point k = (0.5, 0.5, −0.5)", "distance_to_the_next_conduction_band_of_its_spin_eV": 0.0, "distance_to_the_conduction_bottom_of_the_other_spin_eV": 0.6, "hole_mass_mₑ": 9.8, "hole_masses_by_direction_mₑ": {"along b": 4.3, "along a": 14, "along c": "over 50"}, "hole_density_of_states_mass_mₑ": 7.7, "effective_density_of_valence_states_at_300_K_per_cm3": 5.3e+20, "valence_top_at": "zone-boundary point k = (0, 1, 0)", "distance_to_the_next_valence_band_of_its_spin_eV": 0.0, "distance_to_the_valence_top_of_the_other_spin_eV": 1.63}, "ground_state": {"method": "r²SCAN+U+rVV10", "program": "dft", "energy_above_hull_meV_per_atom": 29, "magnetic_order": "ferromagnetic", "kind_of_order_is_decided_in_this_method": false}, "notes_on_the_results": {"notes": ["The conduction band comes within 0.02 eV of its bottom at the zone-boundary point k = (0, 1, 0) too.", "Electrons, whose edge lies at the zone-boundary point k = (0.5, 0.5, −0.5): 8.75 mₑ along b, 19.5 along a and 1100 along c, with a harmonic mean of 18.0. Their band comes within 0.02 eV of that edge at the zone-boundary point k = (0, 1, 0), where the gap counts as direct. Their density-of-states mass, that of one band with both spins which would hold as many carriers as all their valleys do, is 11.5 mₑ. At the edge's own wavevector, the next band of its spin lies 0.09 eV higher. Among the states within 0.1 eV of the edge, that vertical distance falls to zero. The other spin's edge lies about 0.60 eV higher.", "Holes, whose edge lies at the zone-boundary point k = (0, 1, 0): 4.34 mₑ along b, 14.0 along a and 240 along c, with a harmonic mean of 9.80. Their density-of-states mass, that of one band with both spins which would hold as many carriers as all their valleys do, is 7.66 mₑ. At the edge's own wavevector, the next band of its spin lies 0.02 eV lower. Among the states within 0.1 eV of the edge, that vertical distance falls to zero. The other spin's edge lies about 1.63 eV lower.", "The remaining notes are on the crystal's structure and ground state.", "The crystal's structure is within 0.1 Å of space group C2/c.", "The crystal's relaxation began in space group P-31c with 18 atoms in the primitive cell, and didn't keep that symmetry.", "The magnetic order is undecided, since the lowest states are too close to rank with confidence.", "The gap depends on the order: in r²SCAN+U+rVV10 and on the same k-points, another state, with opposed spins and no net moment, has a gap that is 0.12 eV wider."], "on_the_method": {"known_error": "We have no test on magnets or on bands as narrow as its electrons' and holes', whose masses depend strongly on the functional and the U, and whose real carriers often hop as small polarons."}}, "run_times": {"this_property": ["r²SCAN+U+rVV10 single point with band energies, 4 runs (18 atoms, 96 k-points, spin-polarised): from 77 s (bands at 39 k-points) to 5.5 min (bands at 320 k-points) on 16 vCPUs (Intel Xeon), summing to 14 min.", "BoltzTraP2, band interpolation and Boltzmann transport (18 atoms, 6 bands, 255 irreducible k-points): 2 s on 4 vCPUs (AMD EPYC).", "Together these used 3.7 vCPU-hours."]}}